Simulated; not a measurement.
{"series": "on hydroxylated hexagonal La₂O₃(0001), with 10.0 OH per nm²: TaCl₅ loses one Cl after another, the first as it arrives from the gas", "what_changes": "the number of ligands already lost", "about": "These values are gathered from the members' own records, and the series may have further members that aren't given here. A pair of members is compared in the methods that have both. The methods disagree on it if two put it in opposite orders, each by more than any stated margin, and it's otherwise too close to tell if one is within that margin. Signs are counted likewise. A percentage is null where the mean size is within the margin. Agreement between methods doesn't show that they're right.", "quantities": [{"quantity": "the reaction energy, in eV", "methods_and_checks": ["Plane-wave PAW DFT on slabs in the DFT code, with no zero-point terms. A learned potential proposed the structures, r²SCAN+rVV10 converged them, and any other method is a single point on those. This sort of step missed our check against measurements. Against 4 measured apparent activation energies, of silanes with silica's OH and of water with Al–CH₃, with zero-point terms added, r²SCAN+rVV10 was off by 0.27 eV on average (31% of their mean size), and too low in 2. On the same structures the error was 0.26 eV (30%) in HSE06-D3(BJ), 0.28 eV (33%) in rev-vdW-DF2, 0.48 eV (56%) in RPBE. Of 5 differences over 0.3 eV between those cases, r²SCAN+rVV10 had the right sign in 3, and was off by 0.45 eV (55%) on average. One reference was measured in supercritical CO₂, and one is our slope through two measured rates. No barrier of a metal precursor, or on a nitride, was checked. As a rough test of energies, one molecule's ligand exchanges in r²SCAN+rVV10 released this share of a whole cycle's measured heat, which includes the film's condensation: 72% for Al₂O₃. RPBE has no dispersion term, so can put a state that dispersion binds, as it does a large adsorbed molecule, far too high. The methods' agreement is therefore also counted without it."], "members": [{"member": "0", "note": "Its own record lists a doubt. Its path starts with a bond already parted, so its barrier may be only a later part's. Its largest rise ends at a product far above its lowest.", "r²SCAN+rVV10": -3.34, "HSE06-D3(BJ)": -3.76, "rev-vdW-DF2": -2.99, "RPBE": -1.75, "ωB97M-V": -3.51}, {"member": "1", "note": "Its own record lists a doubt. Its step draws two distant sites together, and its energies may be far lower at a closer pair. Its path starts with a bond already parted, so its barrier may be only a later part's.", "r²SCAN+rVV10": 1.03, "HSE06-D3(BJ)": 1.08, "rev-vdW-DF2": 0.87, "RPBE": 0.11, "ωB97M-V": 0.98}], "agreement": {"margin": 0.03, "all methods but RPBE": {"on_each_member's_sign": {"agree": 2, "disagree": 0}, "on_each_pair's_order": {"agree": 1, "disagree": 0}}, "all methods": {"on_each_member's_sign": {"agree": 2, "disagree": 0}, "on_each_pair's_order": {"agree": 1, "disagree": 0}}, "HSE06-D3(BJ) against r²SCAN+rVV10": {"on_each_member's_sign": {"agree": 2, "disagree": 0}, "on_each_pair's_order": {"agree": 1, "disagree": 0}, "mean_difference": -0.185, "mean_absolute_difference_as_percent_of_the_mean_size": 10.8, "mean_absolute_difference_in_changes_between_members_as_percent_of_their_mean_size": 10.8}, "rev-vdW-DF2 against r²SCAN+rVV10": {"on_each_member's_sign": {"agree": 2, "disagree": 0}, "on_each_pair's_order": {"agree": 1, "disagree": 0}, "mean_difference": 0.095, "mean_absolute_difference_as_percent_of_the_mean_size": 11.7, "mean_absolute_difference_in_changes_between_members_as_percent_of_their_mean_size": 11.7}, "ωB97M-V against r²SCAN+rVV10": {"on_each_member's_sign": {"agree": 2, "disagree": 0}, "on_each_pair's_order": {"agree": 1, "disagree": 0}, "mean_difference": -0.11, "mean_absolute_difference_as_percent_of_the_mean_size": 5.0, "mean_absolute_difference_in_changes_between_members_as_percent_of_their_mean_size": 2.7}, "RPBE against r²SCAN+rVV10": {"on_each_member's_sign": {"agree": 2, "disagree": 0}, "on_each_pair's_order": {"agree": 1, "disagree": 0}, "mean_difference": 0.335, "mean_absolute_difference_as_percent_of_the_mean_size": 57.4, "mean_absolute_difference_in_changes_between_members_as_percent_of_their_mean_size": 57.4}}}]}